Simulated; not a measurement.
{"formula": "PdPt2Ag", "space_group": "P4/mmm", "property": "orbital make-up of the electronic states", "method": {"name": "r²SCAN, with Löwdin's projections of the states", "program": "our DFT code", "known_error": "In our tests on 61 crystals, our DFT code and VASP agreed within 0.05 eV on a centre and 1 point on a share nine times in ten, but another choice of orbitals often changes a share by 10 to 60% of itself, and typically moves a centre by 0.1 eV, or by 0.3 for an early metal's d and 0.7 for a metal's p."}, "notes": ["Our DFT code projects the states on free atoms' orbitals, made orthogonal by Löwdin's method, and our own script averages over energy, so counts and shares are approximate.", "A shell's centre is the mean energy of the middle 80% of its filled states, over all its element's atoms, and its marks are the means around their 10% and 90% points. Its count includes its share of the bonds, so a formally empty shell has one too.", "Energies are from the Fermi level, and states are counted down to −12 eV. A shell may have gaps between its marks, so its centre is a mean and needn't be a level. Weight in a distant band can pull a mark far out, and the centre too.", "Densities of states are of both spins, and are converged to about 5%, except beside narrow peaks and in dips. Those at the Fermi level are averaged over about 0.1 eV, so beside a steep edge they take in its tail.", "The rest of the states lies in shells that aren't named, such as most elements' outer s, or in no orbital, as between the atoms. Most metals' empty p shells aren't projected on, so their neighbours' counts and shares take in part of that weight.", "These states are calculated without spin–orbit coupling, which would split Pt 5d."], "values": {"filled_shells": {"Pd 4d": {"electrons_per_atom": 9.3, "centre_eV": -2.66, "lower_mark_eV": -5.2, "upper_mark_eV": -0.8}, "Pt 5d": {"electrons_per_atom": 9.1, "centre_eV": -2.8, "lower_mark_eV": -5.4, "upper_mark_eV": -0.6}, "Ag 4d": {"electrons_per_atom": 9.8, "centre_eV": -4.38, "lower_mark_eV": -5.8, "upper_mark_eV": -1.8}}, "states_at_the_fermi_level_per_eV_per_atom": 0.94, "mean_states_per_eV_per_atom_in_ranges_from_the_fermi_level": {"−1.5 to 0 eV": 1.5, "−0.3 to 0 eV": 0.88, "0 to 0.3 eV": 0.92, "0 to 1.5 eV": 0.44}, "shares_at_the_fermi_level_percent": {"Pt 5d": 58, "Pd 4d": 29, "Ag 4d": 3, "the rest": 10}, "states_at_the_fermi_level_per_eV_per_atom_of_its_element": {"Pd 4d": 1.08, "Pt 5d": 1.09, "Ag 4d": 0.1}}, "structure": {"cell": {"a": 3.923, "c": 4.042}, "sites": [["Pd", "1a", 0, 0, 0], ["Pt", "2e", 0, 0.5, 0.5], ["Ag", "1c", 0.5, 0.5, 0]], "relaxed_in": "r²SCAN", "starting_structure": "a calculated one from the Alexandria database"}, "ground_state": {"method": "r²SCAN", "program": "our DFT code", "energy_above_hull_meV_per_atom": 49, "magnetic_order": "none"}, "notes_on_the_results": {"notes": ["Within 1.5 eV of the Fermi level the density of states, per eV and atom and averaged over about 0.1 eV, is highest (2.33) at −0.90 eV. It stays above half of that from −1.98 to −0.48 eV, which reaches beyond those 1.5 eV. Within 1.5 eV of the Fermi level it is lowest (0.20) at the upper end of that range."]}, "run_times": {"this_property": ["Our DFT code, r²SCAN single point with density of states (4 atoms, 9×9×9 k-mesh, 4,624-point k-mesh for the density of states): 32 s on 4 vCPUs (Intel Xeon)."]}}